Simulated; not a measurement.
{"formula": "Mg2CdSeS2", "space_group": "Cmc2_1", "property": "Pockels effect", "method": {"name": "r²SCAN perturbation theory for χ⁽²⁾, the Raman tensors and the Born charges, and r²SCAN+rVV10 finite displacements for the vibrations at Γ, in a clamped cell at 0 K and at low optical frequency", "program": "The DFT code, with our own scripts for combining those by Veithen, Gonze and Ghosez's formula", "known_error": "In our tests on ten bulk crystals with gaps over 1.5 eV in r²SCAN, a main entry was typically 16% from the measured one and 0.6 to 1.3 times it, but three or four times off against films of AlN and GaN, and other entries were rougher."}, "notes": ["r is in Voigt's notation, with x, y and z along a, b and c. Symmetry gives the entries that aren't listed, and all change sign in the inverted crystal.", "Each largest value is over all polarisations of the light and directions of the field. The field's sense, which isn't given, is the one that makes r positive, and its parts' signs follow that.", "A field E changes the refractive index n by −n³rE/2.", "A direction in square brackets is a lattice vector's.", "The remaining notes are on the crystal's structure and ground state.", "The gap in r²SCAN+rVV10 is typically 20 to 30% too narrow, by our tests."], "structure": {"cell": {"a": 12.379, "b": 7.112, "c": 6.644}, "sites": [["Mg", "8b", 0.1739, 0.1601, 0], ["Cd", "4a", 0, 0.3201, 0.4829], ["Se", "4a", 0, 0.3205, 0.8823], ["S", "8b", 0.1735, 0.1604, 0.3684]], "relaxed_in": "r²SCAN+rVV10", "starting_structure": "a calculated one from the Alexandria database"}, "values": {"largest_r_pm_per_V": 0.66, "largest_n3r_pm_per_V": 6.21, "largest_n3r_over_the_permittivity_along_the_field_pm_per_V": 0.88, "of_the_largest_r": {"light_polarised": "along [011]", "field": "at θ = 83° from z and φ = 90° from x", "electrons_part_pm_per_V": 0.52, "ions_part_pm_per_V": 0.14, "clamped_permittivity_along_the_field": 7.08, "vibrations_that_give_most": [{"frequency_cm-1": 351, "part_pm_per_V": -0.21, "kinetic_energy": "54% on Mg and 45% on S"}, {"frequency_cm-1": 101, "part_pm_per_V": 0.15, "kinetic_energy": "36% on S, 30% on Mg and 30% on Cd"}]}, "r_pm_per_V": {"r42": 0.65, "r23": 0.58, "r33": -0.49, "r51": 0.43, "r13": 0.39}, "electrons_parts_pm_per_V": {"r42": 0.54, "r23": 0.55, "r33": -0.87, "r51": 0.48, "r13": 0.49}, "ions_parts_pm_per_V": {"r42": 0.11, "r23": 0.03, "r33": 0.38, "r51": -0.05, "r13": -0.1}, "refractive_indices_for_light_polarised": {"along a": 2.101, "along b": 2.104, "along c": 2.129}}, "ground_state": {"method": "r²SCAN+rVV10", "program": "dft", "energy_above_hull_meV_per_atom": 59, "magnetic_order": "none"}, "notes_on_the_results": {"notes": ["The electrons' response keeps r²SCAN's own gap, which is about 3.0 eV on its k-mesh, though a mesh can miss the band edges. The cell is clamped, as above its acoustic resonances, so the part that a piezoelectric strain adds is left out.", "The product n³r is largest for about the same light and field as r.", "The ratio of n³r to the clamped permittivity along the field is largest for about the same light and field as r."]}, "run_times": {"this_property": ["r²SCAN DFPT Raman tensors and χ⁽²⁾ with their ground state (12 atoms, 4×4×4 k-mesh, further k-points of its own for the field's response): 2.0 min on 16 vCPUs (AMD EPYC).", "r²SCAN+rVV10 finite-difference Γ-point phonons with their ground state (12 atoms, 72 k-points): 1.9 min on 16 vCPUs (AMD EPYC).", "r²SCAN DFPT permittivity and Born charges with their ground state (12 atoms, 72 k-points, further k-points of its own for the field's response): 50 s on 16 vCPUs (Intel Xeon).", "Together these used 75 vCPU-minutes."]}}